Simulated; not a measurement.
{"film": "amorphous InGaZnO₄ (cooled at 270 K/ps)", "defect": "a proton", "series": "Protons in whole cells of amorphous In–Ga–Zn oxides, from film to film", "method": "Plane-wave PAW DFT in our DFT code, at the one k-point (¼, ¼, ¼) and at the film's own fixed lattice. r²SCAN found the structures, with the middle of a smooth cutoff at 330 eV in the searches and then at 540 eV. HSE06, DD-PBE0 and HISS are single points at those structures, at 510 eV. DD-PBE0 has 1/ε∞ = 0.279 of exact exchange, by the film's calculated ε∞, and HISS is a double range-separated hybrid. An even number of electrons was relaxed without spin, and then tested for a lower magnetic state in r²SCAN, but not in the hybrids. \"HSE06, relaxed\" has each structure converged again in HSE06. The search alone was at the k-point (½, ½, ½). A site is named by the metals about its O in the perfect film. The proton was relaxed from three starts on every O, and from more on the lower ones, with no anneal of the film. The hydride was relaxed in holes throughout the cell, and again about the lowest. A minimum or a hop wasn't kept if its atoms that move over 0.5 Å are 20 or more, and form a chain across the cell, and so join their own images. A glass can relax for good when it's disturbed. So at low or limiting minima the defect was undone and the film relaxed, and any gain of over 0.05 eV was added back there, and at each minimum that is nearer to that film than to the first. That test can miss a gain, so a low site may still owe some of its depth to one. It can also find a gain that a form hadn't taken, which puts that form too high. At −1, H was also searched throughout the cell as a hydroxyl beside two electrons that metals trap, mostly by drawing two metals together as the O between them made way. That search was at (¼, ¼, ¼), and passed over any form whose undoing left the glass itself lower. Each such form has its own correction for images. It had no hops, so how fast it arises is unknown. The table's energies are r²SCAN single points at 540 eV on the search's structures. An O's lowest minimum may also be one that the search for hops came upon, and the low sites were searched hardest. The cell's lowest were relaxed again at 540 eV. A linear fit of ours, of the hybrids' energies to interatomic distances, then picked any further minima of charge +1 that a hybrid might put under the lowest, and up to three of those were converged too. One was passed over if it lay in another relaxed film, or if its own or a neighbour's undoing showed a gain in r²SCAN, or by that fit one of over half its depth in a hybrid. No value is the fit's. A formation energy has the Fermi level at the same method's conduction edge, with the atoms at rest, counts O from ½O₂ and H from ½H₂, and has Kumagai and Oba's correction for a charge's images, as the mean over the cell's converged structures at that charge. The level is the Fermi level at which the lowest forms that were found at the two charges tie, wherever they lie in the cell. It's counted from that edge, so one in the gap is negative. Lengths, charges and harmonic wavenumbers are r²SCAN's. In, Ga and Zn count as bonded to O within 2.65, 2.35 and 2.5 Å, and to H within 2.45, 2.2 and 2.25. A bond to O is broken or made if it passes that by 0.15 Å on both sides.", "film's_making": "The film is modelled by 8 cubic, periodic and stoichiometric cells of 168 atoms, with no surface and no hydrogen of their own. A learned potential cooled each from a melt, at 270 K/ps from 1,900 to 700 K, at no pressure. r²SCAN relaxed the cells to zero pressure, though a cube keeps a shear stress of about 1 GPa, and aged them: it put a vacancy (neutral, and +2) or a proton at each O, or a hydride beside each metal atom, relaxed, undid that and relaxed again, and kept any form that was over 0.04 eV lower with no O–O or metal–metal bond. A wider search can still find lower ones. A sputtered or ALD film isn't made so, and its structure may differ.", "known_errors": "In six cells of different compositions, r²SCAN's search for the proton went on with more starts at every O and about 70% more hops, which lowered the lowest site in one, by 0.06 eV. An anneal by a learned potential, of 32 ps at up to 900 K, then led to a deeper site in two, by 0.12 and 0.18 eV (9 and 15% of the long-range barrier), or in all six, by up to 0.5, if changes that span the cell count. None of those cells was of lowered density. Some of a site's depth in a hybrid may be a gain of the film's that r²SCAN lacks. The remaining tests were of defects at single sites in such films. Forms in five compositions were relaxed again in cells eight times as large, in r²SCAN at the lower cutoff and with no new search. Some bare vacancies then gave their electrons to the band, and fell by 0.4 to 1.5 eV (30% of r²SCAN's gap or more), so the small cell can hold forms that a film wouldn't. They were all three neutral ones whose filled level lay within 0.3 eV of the conduction edge, three of 13 from there to 0.7, and seven of nine at +1 within 0.6, but none of 13 deeper forms. With electrons kept at the defect, 39 levels moved by 0.05 eV (root mean square; 4% of that gap), and 81 formation energies by 0.06, but 20 others, in which more than five atoms move over 0.5 Å, by 0.18 (15%). At the same structures, 16 r²SCAN levels differed in VASP by 0.04 eV, and 40 formation energies by 0.07 (root mean squares; 3 and 5% of the gap). From each method's conduction edge, 29 levels lay on average 0.57 eV higher in r²SCAN than in the RPA with G₀W₀'s edge, and 0.40 higher in HSE06 (19 and 14% of G₀W₀'s gap). DD-PBE0's and HISS's differed from the RPA's by 2 and 5% of it (root mean squares), though their gaps are 17% wider. Those tests were made before the hydroxyl was searched at −1. With about twice the starts its energy stayed within 0.05 eV at 17 of 24 sites, fell at six, by up to 0.3 eV (about 25% of r²SCAN's gap), and rose at one, by 0.4. A site then also starts from the whole cell's other minima, which lowered about one in eight, by a median of 0.3 eV and up to 1.2. Others may be missed by as much. In cells eight times as large, 20 forms with two electrons trapped beside one H were relaxed again too. Five of the nine whose filled level lay over r²SCAN's conduction edge or within 0.3 eV of it gave them to the band, but none of 11 deeper ones. With their electrons kept, their levels moved by 0.05 eV (root mean square; 3% of r²SCAN's gap). With the hydroxyl, 13 r²SCAN levels differed in VASP by 0.02 eV (2% of the gap), and 11 lay on average 0.57 eV over the RPA's, HSE06's 0.36 over, DD-PBE0's 0.04 under and HISS's 0.06 over (19, 12, 1 and 2% of G₀W₀'s gap). The correction for images puts its whole charge at the H, which by a model of two point charges lowers its level by about 0.02 eV.", "lab_check": "We found no measured thermodynamic level or formation energy of this defect in an amorphous film, so those and their trends with composition are unchecked. r²SCAN and HSE06 make H a shallow donor in crystalline ZnO, In₂O₃ and β-Ga₂O₃, as H or muonium is observed to be, while DD-PBE0 and HISS put its (+1/−1) level 0.3 eV under β-Ga₂O₃'s conduction edge. In dense amorphous InGaZnO₄ each method makes the lowest H⁺ stabler than the lowest H⁻ up to the conduction edge, in all eight cells, and in HSE06 no neutral atom was stable at any of 58 sites, as measured carriers and muons imply. A hydroxyl beside two trapped electrons, which was searched after that check, is stabler than the cell's lowest H⁺ at the edge in one of them in DD-PBE0 and HISS, and in none in r²SCAN or HSE06. With no bar set, H⁻'s filled level there (at the 50 or so sites where it stood out from the valence band) was on average 27% shallower in HSE06 than a measured state that grows with H but may be OH's, and 3 to 6% deeper in HISS and DD-PBE0. Five of hydrogen's harmonic wavenumbers in crystalline ZnO and In₂O₃ were 5.3% from measured ones in r²SCAN (root mean square, with the stretches' anharmonicity taken out), which just misses our bar of 5%. HSE06's gap of amorphous InGaZnO₄ is 21% under measured ones, and DD-PBE0's and HISS's are 8 to 9% over.", "cell": {"name": "cell 8", "atoms": "In24 Ga24 Zn24 O96", "side_Å": 12.96, "film's_density_g/cm³": 5.75, "defects_per_cm³": "5e+20"}, "table_in_r²SCAN": {"columns": "the O and its metals; and at its lowest minimum, H's distances to that O and to the next in Å, the furthest move of an atom of the film in Å, and the energy. Energies are in eV, over the table's lowest.", "rows": ["72 InZn3 0.996 1.62 1.0 0.55", "73 InGaZn 0.981 1.89 0.6 0.43", "74 InGaZn2 1.001 1.63 0.8 0.76", "75 Ga2Zn 1.027 1.53 1.1 0.12", "76 In4Zn 0.978 2.04 0.6 0.87", "77 InGaZn 1.005 1.74 0.3 0.68", "78 In2Ga 0.990 1.90 0.5 0.72", "79 Ga2Zn 1.025 1.54 0.6 0.89", "80 InGaZn 0.979 1.92 1.1 0.52", "81 In3Ga 1.009 1.61 1.0 0.90", "82 In3 0.976 2.19 0.2 0.77", "83 GaZn2 0.995 1.83 0.7 0.48", "84 Ga2Zn2 1.006 1.59 0.5 0.70", "85 InGa2 0.978 2.15 0.4 1.21", "86 In2GaZn 1.015 1.69 0.4 1.71", "87 In2GaZn 1.020 1.64 0.7 0.75", "88 In2GaZn 0.995 1.58 0.9 0.51", "89 In2GaZn 1.031 1.56 0.6 1.46", "90 Ga2Zn2 0.996 1.73 1.2 0.65", "91 In2Ga 0.979 2.18 0.4 0.83", "92 In3 0.982 1.98 0.3 0.68", "93 InGaZn 1.008 1.74 0.9 0.64", "94 InGa2 0.993 1.65 0.3 1.08", "95 In2Zn 0.972 2.20 0.3 0.04", "96 In2GaZn 0.986 1.85 0.8 1.47", "97 In3Zn 0.991 1.78 0.6 1.78", "98 In3Ga 1.029 1.61 0.6 1.13", "99 InGa2 1.009 1.63 1.0 0.89", "100 In2Zn2 0.984 1.91 0.7 0.84", "101 In2Zn 0.972 2.38 2.0 0.38", "102 Ga2Zn 0.983 1.71 1.3 0.40", "103 InGa2 0.978 2.35 0.8 0.97", "104 In2GaZn 1.007 1.61 0.8 0.11", "105 In2Ga 0.977 2.13 0.4 0.84", "106 InGa2 0.974 2.11 0.9 0.82", "107 GaZn3 0.985 1.78 0.8 0.56", "108 Ga2Zn2 1.001 1.65 0.7 0.83", "109 InGaZn 1.021 1.64 0.3 0.44", "110 InGaZn 0.979 2.13 2.2 0.42", "111 InGaZn 0.974 2.12 0.7 0.45", "112 InGa2 1.041 1.45 0.3 0.53", "113 In2GaZn 0.987 1.90 0.9 1.41", "114 In2GaZn 0.997 1.69 0.6 0.72", "115 InGa2 0.987 1.71 0.9 0.45", "116 In2Zn 0.974 2.17 1.2 0.62", "117 In2GaZn 0.983 1.92 0.7 1.44", "118 In2Ga 1.011 1.67 0.2 0.77", "119 GaZn3 0.971 2.34 0.9 0.44", "120 In4 0.987 1.77 1.0 0.16", "121 InGa2 0.979 2.18 0.2 0.50", "122 GaZn3 0.975 2.24 0.8 1.07", "123 Ga3Zn 0.980 2.15 0.6 1.68", "124 In2Ga 1.021 1.53 0.2 0.00", "125 InZn3 0.980 2.10 0.5 1.07", "126 InGa2 1.003 1.75 0.5 0.56", "127 Ga2Zn 0.988 1.89 2.1 0.47", "128 InGaZn 0.964 2.29 0.2 0.46", "129 In2GaZn 1.072 1.41 0.9 0.92", "130 In2GaZn 0.972 2.06 0.4 0.93", "131 In4 0.977 2.00 0.4 0.71", "132 In2GaZn 0.995 1.66 0.5 0.34", "133 InGaZn2 1.041 1.44 1.2 0.30", "134 InGa2Zn 0.970 2.47 0.3 0.71", "135 Ga2Zn 0.980 2.03 0.3 1.19", "136 InGa2 0.996 1.87 0.5 1.19", "137 In2Zn2 0.984 1.84 1.1 0.62", "138 InGaZn2 0.987 1.87 0.8 0.75", "139 InGaZn 0.968 2.49 1.4 0.31", "140 Ga2Zn 0.968 2.73 0.3 0.32", "141 GaZn2 0.971 2.38 0.5 0.69", "142 In2Zn 0.976 1.95 2.2 0.09", "143 InZn3 0.991 1.74 1.2 0.51", "144 Ga3Zn 0.987 1.73 0.9 0.93", "145 In2GaZn 1.000 1.71 0.6 0.80", "146 In2Zn 0.975 2.20 0.6 0.56", "148 InGaZn2 0.996 1.78 1.0 1.31", "149 In4 0.971 2.20 1.2 0.59", "150 Ga2Zn 0.999 1.72 1.1 0.43", "151 GaZn3 1.039 1.45 0.4 0.73", "152 In2Ga 0.987 1.93 0.4 1.16", "153 InGaZn 1.025 1.49 0.3 0.49", "154 In2GaZn 1.055 1.44 1.0 0.29", "155 In2Zn 1.008 1.63 1.1 0.01", "156 In2Zn2 0.973 2.14 0.4 0.70", "157 InGaZn 1.047 1.49 0.3 1.14", "158 In2Zn 1.042 1.50 1.0 0.41", "159 Ga2Zn 1.011 1.60 0.9 1.22", "160 InGa2 0.988 1.99 0.8 0.43", "161 InGaZn 1.001 1.74 0.2 0.30", "162 In3Ga 0.990 1.84 0.7 1.11", "163 In2Zn 0.976 2.25 0.3 0.62", "164 Ga2Zn 1.027 1.53 0.9 0.47", "165 GaZn2 0.969 2.00 1.0 0.42", "166 Ga2Zn2 0.984 1.93 0.7 1.71", "167 InGaZn 0.976 2.12 0.7 0.59"], "mean_eV": 0.72, "standard_deviation_eV": 0.39, "mean_by_metals_eV": {"In2Zn": "0.34 at 8 sites", "In4": "0.49 at 3 sites", "InGaZn": "0.53 at 13 sites", "GaZn2": "0.53 at 3 sites", "Ga2Zn": "0.61 at 9 sites", "GaZn3": "0.70 at 4 sites", "InZn3": "0.71 at 3 sites", "In2Ga": "0.72 at 6 sites", "In2Zn2": "0.72 at 3 sites", "InGaZn2": "0.78 at 4 sites", "InGa2": "0.78 at 11 sites", "In2GaZn": "0.92 at 14 sites", "Ga2Zn2": "0.97 at 4 sites", "In3Ga": "1.05 at 3 sites"}}, "O_on_which_no_minimum_was_kept": {"InGaZn": 1}, "cell's_gap_eV": {"r²SCAN": 1.33, "HSE06": 2.42, "DD-PBE0": 3.39, "HISS": 3.34, "HSE06, relaxed": 2.45}, "lowest_at_charge_+1": [{"site": "O 124 (In2Ga)", "its_metals_in_the_perfect_film_(and_how_many_O_each_has)": "Ga at 1.92 Å (5 O), In at 2.07 Å (5 O), In at 2.12 Å (6 O)", "hydrogen_is": "a hydroxyl", "hydrogen": [{"nearest_O_Å": 1.021, "next_O_Å": 1.53, "between_those_O_Å": 2.55, "nearest_O's_metals": "Ga at 2.07 Å (5 O), In at 2.19 Å (5 O), In at 2.26 Å (6 O)", "Bader_charge_e": 0.63}], "H's_wavenumbers_cm⁻¹": [2630, 1298, 1071], "film's_change": {"furthest_move": "O by 0.19 Å"}, "atoms_within_3.5_Å_xyz": "H 0.00 0.00 0.00; O 0.37 -0.71 -0.63; O -0.38 1.11 0.98; Ga -1.13 2.13 -0.39; In 0.88 -2.13 1.05; Ga 1.03 0.32 -2.29; O 0.31 1.99 -1.55; In -1.03 -1.96 -1.75; O 2.20 -0.59 1.78; In 1.43 1.43 2.11; O -0.55 -1.50 2.65; O -1.17 -2.84 0.33; In -1.44 0.55 2.78; O -0.50 -0.35 -3.16; O 2.68 1.78 0.48; O -2.96 -0.37 1.46; Ga -2.11 -1.94 1.69", "formation_energy_eV": {"r²SCAN": -1.14, "HSE06": -0.93, "DD-PBE0": -0.52, "HISS": -0.57, "HSE06, relaxed": -0.91}}, {"site": "O 155 (In2Zn)", "its_metals_in_the_perfect_film_(and_how_many_O_each_has)": "Zn at 1.94 Å (5 O), In at 2.12 Å (5 O), In at 2.17 Å (6 O)", "hydrogen_is": "a hydroxyl", "hydrogen": [{"nearest_O_Å": 1.008, "next_O_Å": 1.63, "between_those_O_Å": 2.62, "nearest_O's_metals": "Zn at 2.03 Å (5 O), In at 2.27 Å (6 O), In at 2.40 Å (6 O)", "Bader_charge_e": 0.62}], "H's_wavenumbers_cm⁻¹": [2870, 1176, 1086], "film's_change": {"furthest_move": "O by 1.08 Å", "move_over_0.5_Å": "5 O and 3 In", "bonds_broken": "6 In–O, 1 Ga–O and 2 Zn–O", "bonds_made": "6 In–O and 1 Ga–O"}, "atoms_within_3.5_Å_xyz": "H 0.00 0.00 0.00; O 0.39 -0.80 0.48; O -0.90 1.29 -0.42; Zn 0.74 -0.25 2.41; Zn -1.07 1.89 1.42; In -1.81 -1.68 0.80; Zn 1.90 1.89 0.11; In 2.26 -1.36 -0.68; O 0.91 1.87 1.79; O -2.04 -1.54 -1.46; O 1.18 -1.23 -2.50; O 2.70 0.76 -1.34; In -2.77 0.56 -1.34; O -3.13 0.01 0.66; O -1.15 -1.05 2.82; In -0.43 2.42 -2.10", "formation_energy_eV": {"r²SCAN": -1.13, "HSE06": -0.93, "DD-PBE0": -0.53, "HISS": -0.59, "HSE06, relaxed": -0.9}}, {"site": "O 95 (In2Zn)", "its_metals_in_the_perfect_film_(and_how_many_O_each_has)": "Zn at 1.91 Å (4 O), In at 2.09 Å (6 O), In at 2.17 Å (6 O)", "hydrogen_is": "a hydroxyl", "hydrogen": [{"nearest_O_Å": 0.972, "next_O_Å": 2.2, "between_those_O_Å": 3.09, "nearest_O's_metals": "Zn at 1.94 Å (4 O), In at 2.20 Å (6 O), In at 2.48 Å (6 O)"}], "H's_wavenumbers_cm⁻¹": [3618, 852, 709], "film's_change": {"furthest_move": "O by 0.26 Å"}, "atoms_within_3.5_Å_xyz": "H 0.00 0.00 0.00; O 0.18 -0.78 -0.55; O -1.25 1.09 1.45; Zn -1.40 -1.90 -0.62; O 1.64 0.75 1.83; In 0.59 -0.32 -2.66; O -0.43 1.41 -2.31; Zn 2.59 1.08 0.20; O 2.12 0.94 -1.65; O -0.45 -1.53 2.38; Ga 1.24 -0.88 2.57; In 0.35 2.38 1.86; Ga -2.13 -0.61 2.22; In 1.91 -2.56 -0.42; O 1.30 3.01 0.02; Ga 0.88 2.63 -1.81; O -0.08 -3.34 -0.24; Ga -2.87 1.67 0.77; O -2.52 -2.09 1.04", "formation_energy_eV": {"r²SCAN": -1.1, "HSE06": -0.94, "DD-PBE0": -0.55, "HISS": -0.7, "HSE06, relaxed": -0.9}}, {"site": "O 142 (In2Zn)", "its_metals_in_the_perfect_film_(and_how_many_O_each_has)": "Zn at 1.86 Å (4 O), In at 2.09 Å (6 O), In at 2.10 Å (5 O)", "hydrogen_is": "a hydroxyl", "hydrogen": [{"nearest_O_Å": 0.977, "next_O_Å": 1.93, "between_those_O_Å": 2.86, "nearest_O's_metals": "Zn at 1.91 Å (4 O), In at 2.12 Å (6 O)", "Bader_charge_e": 0.59}], "H's_wavenumbers_cm⁻¹": [3490, 1091, 746], "film's_change": {"furthest_move": "In by 2.22 Å", "move_over_0.5_Å": "1 In and 5 O", "bonds_broken": "4 In–O", "bonds_made": "5 In–O"}, "atoms_within_3.5_Å_xyz": "H 0.00 0.00 0.00; O -0.87 -0.38 -0.23; O 1.38 1.32 0.24; Zn -1.17 0.01 -2.07; In -2.06 -0.09 1.51; O -0.23 0.25 2.59; O 0.97 0.09 -2.42; Zn 0.62 1.86 1.86; In 0.65 2.19 -1.50; In 2.90 0.14 1.21; O -1.94 2.08 1.68; O -1.29 1.93 -2.45; O 3.18 -1.17 -0.40; Ga 0.24 -1.54 3.07; In 2.09 -1.78 -2.13", "formation_energy_eV": {"r²SCAN": -1.05}, "notes": ["Here or in a minimum beside it the film itself has relaxed for good, for which 0.16 eV, from the search, was added to every method's energy."]}], "lowest_H⁻_at_charge_−1,_from_175_starts": [{"hydrogen_is": "H on metal", "hydrogen": [{"nearest_O_Å": 2.535, "its_metals": "Zn at 1.67 Å (3 O), In at 1.84 Å (5 O)", "Bader_charge_e": -0.42}], "H's_wavenumbers_cm⁻¹": [1696, 787, 691], "film's_change": {"furthest_move": "Zn by 0.84 Å", "move_over_0.5_Å": "1 Zn", "bonds_broken": "1 Zn–O"}, "atoms_within_3.5_Å_xyz": "H 0.00 0.00 0.00; Zn -0.35 -1.51 0.62; In 0.93 1.53 0.44; O 2.32 0.52 -0.87; O -1.21 2.16 0.69; O -0.70 -2.37 -1.01; O -1.69 -0.65 2.01; O 0.79 0.71 2.76; Ga -2.33 1.01 1.61; Zn -2.29 1.63 -1.09; O 0.70 -2.28 2.07; O -2.21 0.24 -2.38; O 0.33 -0.47 -3.21", "formation_energy_eV": {"r²SCAN": 0.85, "HSE06": 0.73, "DD-PBE0": 0.32, "HISS": 0.38, "HSE06, relaxed": 0.69}}, {"hydrogen_is": "H on metal", "hydrogen": [{"nearest_O_Å": 2.479, "its_metals": "In at 1.85 Å (5 O), In at 1.93 Å (5 O)", "Bader_charge_e": -0.47}], "H's_wavenumbers_cm⁻¹": [1599, 931, 655], "film's_change": {"furthest_move": "O by 0.68 Å", "move_over_0.5_Å": "1 O and 1 In", "bonds_broken": "1 In–O and 1 Zn–O", "bonds_made": "2 In–O and 1 Zn–O"}, "atoms_within_3.5_Å_xyz": "H 0.00 0.00 0.00; In 1.44 0.80 -0.84; In -1.33 -1.21 -0.72; O -2.32 0.17 0.85; In -0.94 1.71 1.68; O 1.06 2.28 0.66; O 0.05 -2.69 0.31; O 0.93 -0.34 -2.53; O 2.58 -0.86 0.24; O -2.01 0.30 -1.97; O -0.31 0.29 3.03; Zn 1.67 -2.38 1.31; O 0.70 2.36 -2.23; O -1.78 2.93 0.13", "formation_energy_eV": {"r²SCAN": 0.94, "HSE06": 0.87, "DD-PBE0": 0.47, "HISS": 0.62, "HSE06, relaxed": 0.84}}], "level_(+1/−1)_with_H⁻_alone_at_−1,_from_the_conduction_edge_eV": {"r²SCAN": 1.0, "HSE06": 0.84, "DD-PBE0": 0.43, "HISS": 0.54, "HSE06, relaxed": 0.8}, "methods_agree_on_its_sign": true, "lowest_hydroxyls_beside_two_trapped_electrons_at_charge_−1,_from_375_starts": [{"hydrogen_is": "a hydroxyl", "hydrogen": [{"nearest_O_Å": 1.012, "next_O_Å": 1.6, "between_those_O_Å": 2.6, "nearest_O's_metals": "Ga at 2.03 Å (5 O), In at 2.26 Å (6 O), In at 2.27 Å (5 O)", "Bader_charge_e": 0.62}], "trapped_electrons": {"of_the_highest_filled_level": "In with 4 O has 20% (and gains 0.63 e), In with 5 O has 15% (and gains 0.39 e)", "closest_of_those_metals": "In–In at 2.85 Å, against 5.28 in the perfect film"}, "H's_wavenumbers_cm⁻¹": [2788, 1265, 1024], "film's_change": {"furthest_move": "In by 2.22 Å", "move_over_0.5_Å": "2 In and 5 O", "bonds_broken": "3 In–O, 1 Ga–O and 1 Zn–O", "bonds_made": "3 In–O and 1 Ga–O"}, "atoms_within_3.5_Å_xyz": "H 0.00 0.00 0.00; O 0.37 -0.70 -0.62; O -0.33 1.16 1.05; Ga -1.05 2.21 -0.30; Ga 1.09 0.32 -2.22; In 0.95 -2.10 1.07; O 0.35 2.01 -1.51; In -1.09 -1.98 -1.80; In 1.54 1.39 2.13; O -1.09 -2.73 0.43; O 2.32 -0.62 1.77; O -0.42 -1.40 2.73; Ga -1.99 -1.76 1.78; O -0.38 -0.37 -3.16; In -1.33 0.74 2.93; O -2.86 -0.20 1.66; O 2.74 1.80 0.51", "formation_energy_eV": {"r²SCAN": -0.13, "HSE06": -0.34, "DD-PBE0": -0.73, "HISS": -0.57, "HSE06, relaxed": -0.42}, "notes": ["The film doesn't go back once this form is undone, but in r²SCAN stays 0.60 eV over where it began, which could hide a gain of its own."]}, {"hydrogen_is": "a hydroxyl", "hydrogen": [{"nearest_O_Å": 0.973, "next_O_Å": 2.27, "between_those_O_Å": 3.18, "nearest_O's_metals": "Zn at 1.96 Å (4 O), Ga at 2.02 Å (5 O)", "Bader_charge_e": 0.58}], "trapped_electrons": {"of_the_highest_filled_level": "In with 4 O has 10% (and gains 0.62 e), Ga with 3 O has 10% (and gains 0.56 e)", "closest_of_those_metals": "In–Ga at 2.69 Å, against 3.48 in the perfect film"}, "H's_wavenumbers_cm⁻¹": [3605, 959, 749], "film's_change": {"furthest_move": "O by 2.26 Å", "move_over_0.5_Å": "2 O", "bonds_broken": "1 In–O, 1 Ga–O and 1 Zn–O", "bonds_made": "1 Ga–O and 1 Zn–O"}, "atoms_within_3.5_Å_xyz": "H 0.00 0.00 0.00; O 0.57 -0.79 0.01; O -0.49 2.21 0.09; Zn 0.44 -1.63 1.78; Ga -0.18 -2.14 -1.28; O -1.22 -0.83 -2.10; In 2.19 0.80 -2.05; Ga -0.28 0.46 -3.06; In 1.56 2.71 0.39; O -1.27 -2.96 -0.01; O 1.38 -0.47 3.03; O -1.02 1.05 3.03; O 3.11 1.51 -0.21; O -1.36 -1.93 2.55", "formation_energy_eV": {"r²SCAN": 0.0, "HSE06": -0.18, "DD-PBE0": -0.57, "HISS": -0.39, "HSE06, relaxed": -0.24}, "notes": ["The film doesn't go back once this form is undone, but in r²SCAN stays 1.28 eV over where it began, which could hide a gain of its own."]}, {"hydrogen_is": "a hydroxyl", "hydrogen": [{"nearest_O_Å": 0.979, "next_O_Å": 2.06, "between_those_O_Å": 2.87, "nearest_O's_metals": "Zn at 1.94 Å (4 O), Zn at 2.03 Å (4 O), In at 2.49 Å (4 O)", "Bader_charge_e": 0.6}], "trapped_electrons": {"of_the_highest_filled_level": "In with 4 O has 24% (and gains 0.70 e), In with 4 O has 14% (and gains 0.40 e)", "closest_of_those_metals": "In–In at 2.75 Å, against 3.10 in the perfect film"}, "H's_wavenumbers_cm⁻¹": [3498, 966, 827], "film's_change": {"furthest_move": "O by 1.50 Å", "move_over_0.5_Å": "5 O and 1 Ga", "bonds_broken": "3 In–O, 1 Ga–O and 2 Zn–O", "bonds_made": "1 Ga–O and 1 Zn–O"}, "atoms_within_3.5_Å_xyz": "H 0.00 0.00 0.00; O 0.29 -0.63 -0.69; O 0.81 1.48 1.17; Zn 1.82 0.52 -1.38; Zn 1.13 -2.15 0.19; O -2.42 1.65 0.31; In -2.92 -0.42 0.15; Ga 1.95 0.51 2.17; O 2.47 -1.05 1.29; O 1.09 2.39 -1.51; In -1.60 -1.81 -1.83; Ga 1.13 3.02 0.29", "formation_energy_eV": {"r²SCAN": 0.08, "HSE06": -0.21, "DD-PBE0": -0.63, "HISS": -0.59, "HSE06, relaxed": -0.27}}], "that_level_with_the_lower_of_H⁻_and_a_hydroxyl_beside_two_trapped_electrons_eV": {"r²SCAN": 0.5, "HSE06": 0.3, "DD-PBE0": -0.09, "HISS": 0.06, "HSE06, relaxed": 0.24}, "methods_agree_on_that_one's_sign": false, "notes": ["In the search, the defect was undone at 73 minima of charge +1, and gains of up to 0.16 eV were added back at 15 of all 337."], "run_times": ["rough r²SCAN relaxations of a search, in our DFT code, 175 runs (168 to 169 atoms): 135 to 3,434 s each on 4 vCPUs (AMD EPYC, Intel Xeon).", "r²SCAN single points at the search's sites, with the search for lower states, in our DFT code, 4 runs (169 atoms): 86 to 117 s each on one H200.", "r²SCAN single points at the search's sites, with the search for lower states, in our DFT code (169 atoms): 14 s on one H100.", "r²SCAN relaxation and single point, in our DFT code, 9 runs (169 atoms): 12 to 21 s each on one H200.", "single points in HSE06, DD-PBE0, HISS, with the search for lower states, in our DFT code, 20 runs (168 to 169 atoms): 38 to 80 s each on one H200.", "HSE06 relaxation and single point, in our DFT code, 8 runs (168 to 169 atoms): 20 to 31 s each on one H200.", "r²SCAN relaxation and single point, in our DFT code, 7 runs (168 to 169 atoms): 182 to 653 s each on 8 vCPUs (AMD EPYC, Intel Xeon).", "rough r²SCAN relaxations of a search, in our DFT code (168 atoms): 49 s on 8 vCPUs (AMD EPYC).", "single points in r²SCAN, HSE06, DD-PBE0, HISS, with the search for lower states, in our DFT code (168 atoms): 117 s on one H200.", "single points in HSE06, with the search for lower states, in our DFT code (168 atoms): 37 s on one H200.", "the whole cell's rough r²SCAN force constants, by finite differences, in our DFT code, 16 runs (169 atoms): 120 to 189 s each on one H200.", "HSE06 relaxation and single point, in our DFT code, 6 runs (169 atoms): 21 to 34 s each on one H100.", "r²SCAN saddle search and single point, in our DFT code, 10 runs (169 atoms): 14 to 22 s each on one H200.", "HSE06 saddle search and single point, in our DFT code, 10 runs (169 atoms): 28 to 79 s each on one H200.", "the whole cell's rough r²SCAN force constants, by finite differences, in our DFT code, 12 runs (169 atoms): 137 to 176 s each on one H100.", "the molecule H₂ in each method, in our DFT code (2 atoms): 52 s on one H200.", "r²SCAN saddle search and single point, in our DFT code, 10 runs (169 atoms): 209 to 722 s each on 8 vCPUs (AMD EPYC, Intel Xeon).", "single points in HSE06, DD-PBE0, HISS, with the search for lower states, in our DFT code, 14 runs (169 atoms): 41 to 58 s each on one H100.", "HSE06 saddle search and single point, in our DFT code, 10 runs (169 atoms): 32 to 47 s each on one H100.", "r²SCAN force constants by finite differences, in our DFT code, 9 runs (169 atoms): 11 to 24 s each on one H200.", "r²SCAN force constants by finite differences, in our DFT code, 4 runs (169 atoms): 386 to 1,133 s each on 8 vCPUs (AMD EPYC, Intel Xeon)."]}